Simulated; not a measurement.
{"formula": "BaPdO3", "space_group": "P6_3/mmc", "property": "refractive index and optical absorption", "method": {"name": "r²SCAN by independent particles, moved to HSE06's gap, without excitons, local fields, phonons or spin–orbit coupling", "program": "dft", "known_error": "In our tests on 54 crystals with direct gaps over 1.2 eV, it missed the refractive index measured below the gap by 3% on average, while Abbe numbers were about a quarter too high, and absorption near the edge was often only half the measured."}, "notes": ["If this gap lies between the filled and the empty d levels of Pd, excitations within that shell can absorb light far below it.", "The onsets share the error of HSE06's gap. We have no test on such crystals, and in our tests on nine compounds of Pd, Pt or Ir without moments, none an oxide, fluoride or chloride, HSE06 missed the measured gap by 0.3 eV on average, either way.", "The remaining notes are on the crystal's structure and ground state.", "In our tests on compounds of Rh, Ir, Pd, Pt or Au with oxygen or a halogen, the gap in r²SCAN was typically 30 to 50% narrower than HSE06's, which may itself be too wide."], "caution": "The crystal's structure or ground state is in some doubt; see the notes after the results.", "structure": {"cell": {"a": 5.703, "c": 5.257}, "sites": [["Ba", "2c", "1/3", "2/3", 0.25], ["Pd", "2a", 0, 0, 0], ["O", "6h", 0.8455, 0.691, 0.25]], "relaxed_in": "r²SCAN", "starting_structure": "a calculated one from the Open Quantum Materials Database"}, "values": {"refractive_index_at_long_wavelengths": 2.32, "electronic_permittivity": 5.4, "refractive_index_at_589_nm": 2.44, "refractive_index_at_589_nm_by_polarisation": {"across c": 2.34, "along c": 2.63}, "birefringence_at_long_wavelengths": 0.262, "birefringence_at_589_nm": 0.294, "abbe_number": 15, "onset_of_direct_absorption_at_1_per_μm_eV": 3.83, "onset_above_band_gap_eV": 0.67, "onset_of_direct_absorption_at_10_per_μm_eV": 3.93, "direct_absorption_at_589_nm_per_μm": 0, "efficiency_of_an_ideal_solar_cell_0.5_μm_thick_by_direct_absorption_percent": 0.4}, "ground_state": {"method": "r²SCAN", "program": "dft", "energy_above_hull_meV_per_atom": 25, "magnetic_order": "none"}, "notes_on_the_results": {"notes": ["Every transition is moved up by 1.40 eV, which makes the least direct gap 3.46 eV, as in HSE06. The band gap in HSE06 is 3.15 eV, and without phonons nothing is absorbed between the two.", "The transition across r²SCAN's least direct gap, at M, is forbidden or nearly so: its Kane energy 2|p|²/m is under 0.01 eV. The first transition at that point whose mean Kane energy is 1 eV or more lies 2.80 eV higher.", "Direct absorption that is under 1 per μm, but can still matter in a thick piece, begins at the least direct gap of 3.46 eV.", "The polarisations' onsets lie close together: their spread, from where one reaches 1 per μm to where all do, is 0.01 eV.", "Up to 10 eV, the mean ε₂, smoothed by 0.1 eV, has peaks of 16 at 5.2 eV and 3.1 at 8.5 eV.", "Sunlight (AM1.5G) offers 1.2 mA/cm² above the band gap of 3.15 eV, of which a film 500 nm thick on a mirror, with no reflection at its front, absorbs 0.1 by direct transitions. With only the radiative loss of a perfect absorber with that gap, a film's efficiency would be 0.4%. With so indirect a gap a real film also absorbs with a phonon's help, as silicon does, and could be far more efficient.", "The remaining notes are on the crystal's structure and ground state.", "The crystal lies 25 meV per atom above another structure of this formula, one built by analogy with a form of BaMnO₃, in space group P6_3cm."]}, "run_times": {"this_property": ["HSE06 single point with band energies (10 atoms, 80 k-points, bands at 7 k-points): 16 s on 16 vCPUs (Intel Xeon).", "r²SCAN single point with independent-particle optics (10 atoms, 150 k-points, 98 bands, k·p interpolation between the k-points): 57 s on 4 vCPUs (Intel Xeon).", "r²SCAN single point with independent-particle optics (10 atoms, 150 k-points, 1 k-point for the optics, 36 empty bands): 15 s on 4 vCPUs (Intel Xeon).", "Together these used 9.1 vCPU-minutes."]}}